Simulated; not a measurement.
{"formula": "MgHgTe2", "space_group": "P-4m2", "property": "dielectric response", "method": {"name": "r²SCAN perturbation theory for the field, and r²SCAN+rVV10 finite displacements for the vibrations, at 0 K", "program": "dft", "known_error": "In our tests against measurements, in r²SCAN, electronic permittivities of main-group and closed-shell compounds were typically 4% too high (65 crystals), and static ones under 20 were 4% off (85, mostly measured at room temperature)."}, "notes": ["In our tests on crystals that have gaps under 1.5 eV and no Pb or Bi, the electronic permittivity was up to 40% off.", "The indices and the reflectance, at normal incidence, hold well below the gap and above the vibrations, and the polarisability is by Clausius and Mossotti's relation. A single permittivity is a mean over directions, and the single index and the reflectance follow from the mean electronic permittivity. The principal indices are listed lowest first, and the birefringence is their spread.", "Tensors have x along a and y in the plane of a and b, and a Born tensor is that of the atom at its site's listed position, with a row for each direction of the field.", "The listed frequencies are harmonic, at Γ and transverse, with each degenerate set given once. Stability away from Γ wasn't calculated.", "The static permittivity is for a cell that keeps its shape, so it leaves out any part from a piezoelectric strain.", "The values leave out spin–orbit coupling.", "The remaining notes are on the crystal's structure and ground state.", "Without spin–orbit coupling, a narrow gap in r²SCAN+rVV10 of a compound of Sb, Te, Hg or Tl can be too wide as well as too narrow.", "With spin–orbit coupling a gap in r²SCAN+rVV10 is usually too narrow, so it needn't be nearer the real one than the gap without."], "caution": "Some of these results are doubtful; see the notes after them.", "values": {"static_permittivity": 13.4, "electronic_permittivity": 7.91, "ionic_permittivity": 5.53, "refractive_index": 2.81, "principal_refractive_indices": [2.751, 2.844, 2.844], "birefringence": 0.092, "reflectance_below_the_gap": 0.226, "electronic_polarisability_Å3_per_formula_unit": 22.7, "static_permittivity_tensor": [[14.5, 0, 0], [0, 14.5, 0], [0, 0, 11.4]], "electronic_permittivity_tensor": [[8.09, 0, 0], [0, 8.09, 0], [0, 0, 7.57]], "born_charges_e": [{"site": "Mg", "mean": 1.91, "tensor": [[1.77, 0, 0], [0, 1.77, 0], [0, 0, 2.2]]}, {"site": "Hg", "mean": 2.71, "tensor": [[2.85, 0, 0], [0, 2.85, 0], [0, 0, 2.43]]}, {"site": "Te", "mean": -2.31, "tensor": [[-2.59, 0, 0], [0, -2.02, 0], [0, 0, -2.32]]}], "infrared_active_frequencies_cm-1": [28, 103, 120, 250, 255], "permittivity_that_each_adds": [2.24, 0.83, 1.38, 0.63, 0.45], "other_optical_frequencies_cm-1": [126], "highest_polar_longitudinal_frequency_cm-1": 277}, "structure": {"cell": {"a": 4.606, "c": 6.416}, "sites": [["Mg", "1a", 0, 0, 0], ["Hg", "1c", 0.5, 0.5, 0.5], ["Te", "2g", 0, 0.5, 0.2432]], "relaxed_in": "r²SCAN+rVV10", "starting_structure": "a calculated one from the Open Quantum Materials Database"}, "ground_state": {"method": "r²SCAN+rVV10", "program": "dft", "energy_above_hull_meV_per_atom": 15, "magnetic_order": "none"}, "notes_on_the_results": {"notes": ["The least direct gap is only 1.01 eV in r²SCAN+rVV10, whose gaps are usually too narrow, so the electronic permittivity and the figures that grow with it may be too large. In our tests r²SCAN's ε∞ was 7% above measurement in GaAs, but 29% in Cu₂O, whose band edge has d states.", "Of the 5.53 that the ions add to the mean permittivity, 2.24 comes from the vibration at 28 cm⁻¹ (kinetic energy 56% Te, 33% Hg and 12% Mg), 1.38 from that at 120 cm⁻¹ (74% Te and 26% Hg) and 0.83 from that at 103 cm⁻¹ (58% Hg and 41% Te). The polar vibrations' mean frequency, weighted by what each adds and taken over inverse squares, is 43 cm⁻¹.", "The lowest optical vibration's kinetic energy is 56% Te, 33% Hg and 12% Mg, and the highest one's 94% Mg."]}, "run_times": {"this_property": ["r²SCAN+rVV10 finite-difference Γ-point phonons with their ground state (4 atoms, 150 k-points): 18 s on 16 vCPUs (AMD EPYC).", "r²SCAN DFPT permittivity and Born charges with their ground state (4 atoms, 150 k-points, 700-point k-mesh for the density and further k-points of its own for the field's response): 96 s on 4 vCPUs (AMD EPYC).", "Together these used 11 vCPU-minutes."]}}